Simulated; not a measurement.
{"formula": "Ta2MoS6", "space_group": "Cm", "property": "magnetic ground state among collinear orders", "method": {"name": "r²SCAN+rVV10", "program": "dft", "known_error": "On metals with no moment on V to Ni or in an f shell in our tests, it told rightly whether a magnet has a net moment or is an antiferromagnet in 4 of 7, gave moments to 7 of 18 that have no magnetic order, and made weak magnets' moments several times too large. Its competing phases and elements may have used any of our builds. Put on one zero, their energies agreed within 0.13 meV per atom in nine of ten, but about one magnetic run in fifty ended in another state."}, "notes": ["The moments are spins alone, and a site's is that within a sphere whose radius is about 0.4 of its atom's shortest bond."], "caution": "Some of these results are doubtful; see the notes after them.", "structure": {"cell": {"a": 5.684, "b": 9.848, "c": 6.395, "beta": 107.27}, "sites": [["Ta", "4b", 0, 0.1666, 0], ["Mo", "2a", 0.5004, 0, -0.0001], ["S", "2a", 0.0867, 0, 0.7462], ["S", "2a", 0.2558, 0, 0.2531], ["S", "4b", 0.0797, 0.3354, 0.7461], ["S", "4b", 0.2492, 0.3354, 0.2532]], "relaxed_in": "r²SCAN+rVV10", "starting_structure": "a calculated one from the Materials Project"}, "values": {"magnetic_order": "antiferromagnetic", "kind_of_order_is_decided_in_this_method": true, "net_moment_μB_per_formula_unit": 0.0, "site_moments_μB": {"Ta": [0.04, -0.04], "Mo": [0.36, -0.36]}, "with_spin_orbit": {"sizes_of_spin_moments_μB": {"Mo": 0.32}}, "without_it_on_the_same_k_points": {"sizes_of_spin_moments_μB": {"Mo": 0.37}}, "list_of_orders": [{"order": "the ground state's order (spins opposed in 2/3 of the Mo–Mo pairs at 5.68 Å, none at 6.38 Å and all at 7.18 Å)", "energy_meV_per_magnetic_atom": -8.4}, {"order": "spins opposed in 2/3 of the Mo–Mo pairs at 5.68 Å, all at 6.38 Å and none at 7.18 Å", "energy_meV_per_magnetic_atom": -6.7}, {"order": "spins opposed in 2/3 of the Mo–Mo pairs at 5.68 Å, none at 6.38 Å and none at 7.18 Å", "energy_meV_per_magnetic_atom": -6.5}, {"order": "spins opposed in 2/3 of the Mo–Mo pairs at 5.68 Å, all at 6.38 Å and all at 7.18 Å", "energy_meV_per_magnetic_atom": -6.0}, {"order": "parallel spins (0.1 μB on Mo)", "energy_meV_per_magnetic_atom": 0}]}, "ground_state": {"method": "r²SCAN+rVV10", "program": "dft", "energy_above_hull_meV_per_atom": 15}, "notes_on_the_results": {"notes": ["The values with spin–orbit coupling rest on a further run, with no atom moved and the spins started along c. All the others leave it out. A first run with the coupling lost most or all of the spin moments, or their order, so the values with it are from a repeat, which started from larger moments and ended lower in energy.", "By their coarse meshes of k-points, the list's energies can be several meV off.", "Spins are opposed in 2/3 of the Mo–Mo pairs at 5.68 Å and in none at 6.39 Å. The spins form alternating (110) layers, 4.8 Å apart. Only some starts reach its moments, and DFT often gives such a metal moments that the real one lacks, so this one's may not be real.", "This is the lowest state found from nine collinear starts. The list's distances and energies, per Mo, are from rougher runs with fewer k-points, on the structure relaxed from parallel spins. With the two compared states relaxed and with the full k-points, this state lies 6.3 meV per Mo below the state without moments. The list leaves out further states, from −3.5 up."]}}